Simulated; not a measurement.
{"formula": "Tl3DyBi2S6", "space_group": "C2/m", "property": "relaxed structure and formation energy", "method": {"name": "r²SCAN+rVV10", "program": "Our DFT code, and our DFT code for spin–orbit coupling"}, "notes": ["A learned potential took the relaxation's first steps, and DFT finished it. No distortion of lower symmetry was looked for, except any that an order of spins or orbitals brings, so the crystal may be unstable against one.", "The values with spin–orbit coupling rest on a further run, with no atom moved. All the others leave it out. In our tests on four compounds of Pb, formation energies lay 0.12 eV per atom below measured enthalpies on average without the coupling, and 0.03 below with it.", "The hull is built from a list of measured and predicted phases of these elements, in the same method. Most of those were relaxed by a learned potential and then loosely by DFT, which in a few left the potential's cell as it was.", "A label such as Tl1 counts that element's sites, in the structure's order.", "Our list of phases has no other structure of this formula, so none was compared.", "Dy is calculated as trivalent, with its 4f electrons held in the core, so their moment and levels are left out. Its PAW file is pslibrary's, regenerated with an added f projector that was set by agreement with VASP.", "Without spin–orbit coupling, the gap in r²SCAN+rVV10 of a compound of Pb, Bi or Po can be far wider than the real one, as it is in PbTe and Bi₂Te₃.", "With spin–orbit coupling a gap in r²SCAN+rVV10 is usually too narrow, so it needn't be nearer the real one than the gap without."], "structure": {"cell": {"a": 7.039, "b": 12.195, "c": 7.747, "beta": 107.61}, "sites": [["Tl", "2a", 0, 0, 0], ["Tl", "4g", 0, 0.3326, 0], ["Dy", "2d", 0, 0.5, 0.5], ["Bi", "4h", 0, 0.1665, 0.5], ["S", "4i", 0.2441, 0, 0.7077], ["S", "8j", 0.2312, 0.3374, 0.7069]], "relaxed_in": "r²SCAN+rVV10", "before_relaxation": {"source": "a calculated one from the Alexandria database", "space_group": "C2/m", "cell": {"a": 7.128, "b": 12.346, "c": 7.83, "beta": 107.65}, "sites": [["Tl", "2a", 0, 0, 0], ["Tl", "4g", 0, 0.3325, 0], ["Dy", "2d", 0, 0.5, 0.5], ["Bi", "4h", 0, 0.1665, 0.5], ["S", "4i", 0.2435, 0, 0.7052], ["S", "8j", 0.2307, 0.3375, 0.7048]]}}, "values": {"formation_energy_eV_per_atom": -0.913, "energy_above_hull_meV_per_atom": 0, "band_gap_eV": 1.18, "gap_is_direct": false, "least_direct_gap_eV": 1.62, "density_g_per_cm3": 7.26, "volume_Å3_per_atom": 26.41, "magnetic_order_without_4f_moments": "none", "formation_energy_with_spin_orbit_eV_per_atom": -0.819, "band_gap_with_spin_orbit_eV": 0.84, "least_direct_gap_with_spin_orbit_eV": 1.25, "dimensions_of_bonding": 3, "is_polar": false, "nearest_neighbours_Å": {"Dy–S": 2.75, "Bi–S": 2.83, "Tl–S": 3.17}, "neighbours": {"Tl1": "6 S (4 at 3.17 and 2 at 3.23 Å) [TlS₆ octahedron, angles 77 to 103°]", "Tl2": "6 S (4 at 3.17 and 2 at 3.23 Å) [TlS₆ octahedron, angles 77 to 101°]", "Dy": "6 S at 2.75 Å [DyS₆ octahedron]", "Bi": "6 S at 2.83 Å [BiS₆ octahedron, angles 85 to 93°]", "S1": "1 Dy at 2.75 Å, 2 Bi at 2.83 Å and 3 Tl (2 at 3.17 and 1 at 3.23 Å)", "S2": "1 Dy at 2.75 Å, 2 Bi at 2.83 Å and 3 Tl (2 at 3.17 and 1 at 3.23 Å)"}, "lowest_mixture_of_other_formulas": [{"formula": "TlBiS2", "space_group": "R-3m", "share_of_atoms": 0.667, "formation_energy_eV_per_atom": -0.502, "structure_is_from": "the Materials Project"}, {"formula": "TlDyS2", "space_group": "R-3m", "share_of_atoms": 0.333, "formation_energy_eV_per_atom": -1.734, "structure_is_from": "the Materials Project"}], "energy_above_that_mixture_meV_per_atom": -1}, "notes_on_the_results": {"notes": ["Through its 6 S, each Tl shares edges with 6 Tl, 2 Dy and 4 Bi, and corners with 2 Dy and 4 Bi. Through its 6 S, Dy shares edges with 6 Tl and 6 Bi, and corners with 6 Tl. Through its 6 S, Bi shares edges with 6 Tl, 3 Dy and 3 Bi, and corners with 6 Tl.", "The formation energy is relative to hcp Tl, hcp Dy (with weak ferromagnetic 5d moments in r²SCAN+rVV10; another order or stacking of that metal may lie slightly lower), rhombohedral Bi and orthorhombic S₈.", "Formation energies here have false steps from one lanthanide to the next. The energy above the hull mostly cancels these steps. These calculations overstate the lanthanides' contraction. In our r²SCAN tests against measured cells, insulators' volumes were typically 2% too large with Pr or Nd and 1 to 2% too small with Dy to Tm, against 0.5% too large with Y, La or Lu.", "No moments survive from a start with parallel spins.", "The band gap is indirect, from the zone-boundary point k = (0, 0, 0.5) to the zone-boundary point k = (0, 1, 0). The least direct gap lies at the zone-boundary point k = (0, 1, 0). Here k is in the reciprocal axes of the conventional cell.", "The earlier builds can't add it with PAW files that hold 4f electrons in the core. The two runs' gaps are 0.84 eV with the coupling and 1.18 eV without it, and the gap that is given adds that change to the ground state's own."], "on_the_method": {"known_error": "On compounds with a large volume per atom in our tests, it missed measured formation enthalpies by 0.06 eV per atom and volumes by 1.7% on average. Its competing phases and elements may have used any of our builds. Put on one zero, their energies agreed within 0.13 meV per atom in nine of ten, but about one magnetic run in fifty ended in another state."}}, "run_times": {"relaxation_and_ground_state": ["The learned potential PET-OMat, first guess at the structure, which DFT may not use (12 atoms): 6 s on 4 vCPUs (AMD EPYC).", "Our DFT code, r²SCAN+rVV10 single point (12 atoms, 30 k-points, spin-polarised): 24 s on 4 vCPUs (Intel Xeon).", "Our DFT code, r²SCAN+rVV10 relaxation, 2 runs (12 atoms): 10 s (30 k-points, 6 steps) and 19 s (135 k-points, 4 steps) on 16 vCPUs (Intel Xeon).", "Our DFT code, r²SCAN+rVV10 single point with band energies, 2 runs (12 atoms, 30 k-points): 4 s (bands at 48 k-points) and 8 s (bands at 77 k-points) on 16 vCPUs (AMD EPYC).", "Our DFT code, r²SCAN+rVV10 single point with band energies (12 atoms, 30 k-points, bands at 10 k-points): 18 s on 4 vCPUs (Intel Xeon).", "Our DFT code, r²SCAN+rVV10 single point with band energies (12 atoms, 3×3×3 k-mesh, bands at 10 k-points): 20 s on 4 vCPUs (Intel Xeon).", "Our DFT code, r²SCAN+rVV10+SOC single point with band energies (12 atoms, 3×3×3 k-mesh, bands at 10 k-points, with a search for the band edges over many further k-points): 56 s on 4 vCPUs (Intel Xeon).", "Together these used 19 vCPU-minutes."]}}